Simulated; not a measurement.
{"formula": "LuNiZn4", "space_group": "P-6m2", "property": "electric field gradients and quadrupole couplings", "method": {"name": "r²SCAN", "program": "our DFT code", "known_error": "In our tests on 74 crystals, 83 quadrupole couplings of various elements lay typically 10% from the measured ones, and within 25% four times in five, though small ones can be far off."}, "notes": ["The gradients are for atoms at rest. Vzz is the tensor's principal value of largest size. A coupling is the size of eQVzz/h, for the isotope's tabulated quadrupole moment Q (Stone, IAEA, INDC(NDS)-0833, 2021). A site's number counts its element's sites in the structure's order.", "Spin–orbit coupling is left out, which can move the gradients at and beside Lu. In our tests it moved some heavy elements' by next to nothing, and Bi's in Bi₂Se₃ by over half.", "The gradient at Ni is less sure than the known error says. In our repeats of gradients over 0.3 × 10²¹ V/m² that passed our other checks, our DFT code's and VASP's sizes differed by over a quarter at 17 of 48 sites of Ni and 12 of 44 of Ir, against 4% of all others."], "caution": "Some of these results are doubtful; see the notes after them.", "values": {"sites": {"Lu": {"Vzz_1e21_V_per_m2": 11.9, "asymmetry": 0.0, "isotope": "175Lu", "quadrupole_coupling_size_MHz": 1008, "highest_NQR_line_MHz": 216}, "Ni": {"Vzz_1e21_V_per_m2": -1.27, "asymmetry": 0.0, "isotope": "61Ni", "quadrupole_coupling_size_MHz": 4.98, "highest_NQR_line_MHz": 2.49}, "Zn1": {"Vzz_1e21_V_per_m2": -1.72, "asymmetry": 0.0, "Vzz_axis": "along c", "isotope": "67Zn", "quadrupole_coupling_size_MHz": 5.09, "highest_NQR_line_MHz": 1.53}, "Zn2": {"Vzz_1e21_V_per_m2": -3.64, "asymmetry": 0.92, "Vzz_axis": "along c", "isotope": "67Zn", "quadrupole_coupling_size_MHz": 10.8, "highest_NQR_line_MHz": 2.88}}}, "structure": {"cell": {"a": 5.059, "c": 4.139}, "sites": [["Lu", "1a", 0, 0, 0], ["Ni", "1c", "1/3", "2/3", 0], ["Zn", "1e", "2/3", "1/3", 0], ["Zn", "3k", 0.4968, 0.5032, 0.5]], "relaxed_in": "r²SCAN", "starting_structure": "a calculated one, made by putting other elements into a structure from the Materials Project or the Crystallography Open Database and relaxing it with the learned potential PET-OMat"}, "ground_state": {"method": "r²SCAN", "program": "our DFT code", "energy_above_hull_meV_per_atom": 11, "magnetic_order": "none"}, "notes_on_the_results": {"notes": ["At Lu and Ni, a coarser mesh of k-points may change the gradient by up to a quarter, or by 0.04 × 10²¹ V/m² where it is small.", "Where the asymmetry is near 1, Vzz's sign and axis say little."]}, "run_times": {"this_property": ["Our DFT code, r²SCAN single point with electric field gradients, 2 runs (6 atoms): 56 s (2,535 k-points) and 1.7 min (5,120 k-points) on 4 vCPUs (Intel Xeon)."]}}